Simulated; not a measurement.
{"formula": "EuIn2Se2S2", "space_group": "Cccm", "property": "altermagnetism and spin splitting", "method": {"name": "r²SCAN+rVV10", "program": "dft", "known_error": "Its classing of a given order agreed with a second analysis for all 137 antiferromagnets in our tests, so it is as sure as the calculated order and structure."}, "notes": ["These values belong to the calculated collinear order, which may well not be the real one, and another order would have others.", "The remaining notes are on the crystal's structure and ground state.", "r²SCAN can make the volume of a compound of divalent Eu 5% too small.", "r²SCAN puts europium's filled 4f states too high, so the real gap may be much wider than r²SCAN's.", "r²SCAN+rVV10 can choose the wrong magnetic order, or give one to a crystal that really has none."], "values": {"is_altermagnet": false, "largest_spin_moment_within_a_sphere_μB": 6.87}, "structure": {"cell": {"a": 6.675, "b": 10.453, "c": 10.636}, "sites": [["Eu", "4a", 0, 0, 0.25], ["In", "8l", 0.0025, 0.2792, 0], ["Se", "8k", 0.25, 0.25, 0.3154], ["S", "8l", 0.2123, 0.0732, 0]], "relaxed_in": "r²SCAN+rVV10", "starting_structure": "a calculated one, made by putting other elements into a structure from the Materials Project or the Crystallography Open Database and relaxing it with the learned potential PET-OMat"}, "ground_state": {"method": "r²SCAN+rVV10", "program": "dft", "energy_above_hull_meV_per_atom": 10, "magnetic_order": "antiferromagnetic"}, "notes_on_the_results": {"notes": ["In the calculated order, spins are opposed in all of the Eu–Eu pairs at 5.32 Å and in all at 6.20 Å. The real crystal's pattern can be another.", "It isn't an altermagnet, since a translation takes one spin's atoms to the other's, which makes the two spins' bands the same at every k-point. None of the orders that were searched is one."]}}